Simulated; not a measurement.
{"formula": "Tl4V3F10", "space_group": "I4/mmm", "property": "effective masses", "method": {"name": "r²SCAN+U without spin–orbit coupling or phonons, as the bare bands' conductivity masses, averaged over each edge's carriers at 300 K", "program": "The DFT code and BoltzTraP2 26.3.1"}, "notes": ["A carrier's mass is the harmonic mean over directions.", "The distance to the next band is the least at one k-point, among the states within 0.1 eV of the edge.", "The masses are averaged over magnetic domains.", "Spin–orbit coupling on its heavy atoms can change the masses markedly.", "The moments are held in their order, which a real crystal may have lost at 300 K. Another order, even of nearly the same energy, can halve or double a heavy mass.", "Values are capped at 50 mₑ. A heavier mass is only rough, and the interpolation's noise can make it far too light.", "These masses can depend strongly on the U, and with the same U two codes differed by a quarter in one of our tests. Real carriers in such a crystal may hop as small polarons, which are left out.", "The remaining notes are on the crystal's structure and ground state.", "In our tests on five chlorides and bromides, the gap in r²SCAN with a U was up to 1.5 eV too narrow. We have tested no fluoride, whose gap may be several eV too narrow.", "With spin–orbit coupling a gap in r²SCAN+U is usually too narrow, so it needn't be nearer the real one than the gap without.", "r²SCAN+U can choose the wrong magnetic order, or give one to a crystal that really has none."], "caution": "Some of these results are doubtful; see the notes after them.", "structure": {"cell": {"a": 4.175, "c": 30.697}, "sites": [["Tl", "4e", 0, 0, 0.2954], ["Tl", "4e", 0, 0, 0.4316], ["V", "2a", 0, 0, 0], ["V", "4e", 0, 0, 0.1371], ["F", "4c", 0, 0.5, 0], ["F", "4e", 0, 0, 0.0683], ["F", "4e", 0, 0, 0.2043], ["F", "8g", 0, 0.5, 0.1374]], "relaxed_in": "r²SCAN+U (U = 1 eV on V)", "starting_structure": "a calculated one from the Alexandria database"}, "values": {"electron_mass_mₑ": 0.8, "electron_masses_by_direction_mₑ": {"in the ab plane": 0.58, "along c": 3.4}, "electron_density_of_states_mass_mₑ": 1.6, "effective_density_of_conduction_states_at_300_K_per_cm3": 4.9e+19, "distance_to_the_next_conduction_band_of_its_spin_eV": 0.0, "hole_mass_mₑ": "over 50", "hole_masses_by_direction_mₑ": {"in the ab plane": "over 50", "along c": "over 50"}, "hole_density_of_states_mass_mₑ": 43, "effective_density_of_valence_states_at_300_K_per_cm3": 7.1e+21, "distance_to_the_next_valence_band_of_its_spin_eV": 0.0}, "ground_state": {"method": "r²SCAN+U", "program": "dft", "energy_above_hull_meV_per_atom": 12, "magnetic_order": "antiferromagnetic"}, "notes_on_the_results": {"notes": ["Holes: 82 mₑ in the ab plane and 650 along c, with a harmonic mean of 120. Their density-of-states mass, with all bands and valleys, is 43.0 mₑ. At the edge's own wavevector, the next band of its spin lies 0.01 eV lower. Among the states within 0.1 eV of the edge, that vertical distance falls to zero.", "The gap of these bands, 1.20 eV, is well under HSE06's, 2.03, but HSE06 can overstate the gaps of such compounds, so either may be the nearer.", "The magnetic cell is twice as large as the crystal's primitive cell. That folds the bands, so the next band can be the same one, brought from another wavevector.", "The remaining notes are on the crystal's structure and ground state.", "The ground state's band edges weren't searched for again with spin–orbit coupling, so its gap with that may be too wide."], "on_the_method": {"known_error": "We have no test on magnets or on bands as narrow as its holes', whose masses depend strongly on the functional and the U, and whose real carriers often hop as small polarons."}}, "run_times": {"this_property": ["r²SCAN+U single point with band energies, 7 runs (34 atoms, 80 k-points, spin-polarised): from 88 s (bands at 1 k-point) to 13 min (bands at 320 k-points) on 16 vCPUs (Intel Xeon), summing to 49 min.", "BoltzTraP2, band interpolation and Boltzmann transport (34 atoms, 26 bands, 583 irreducible k-points): 14 s on 4 vCPUs (AMD EPYC).", "Together these used 13 vCPU-hours."]}}